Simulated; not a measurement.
{"formula": "CaAgSi", "space_group": "P-6m2", "property": "electric field gradients and quadrupole couplings", "method": {"name": "r²SCAN", "program": "dft", "known_error": "In our tests on 74 crystals, 83 quadrupole couplings of various elements lay typically 10% from the measured ones, and within 25% four times in five, though small ones can be far off."}, "notes": ["The gradients are for atoms at rest. Vzz is the tensor's principal value of largest size. A coupling is the size of eQVzz/h, for the isotope's tabulated quadrupole moment Q (Stone, IAEA, INDC(NDS)-0833, 2021). A site's number counts its element's sites in the structure's order."], "caution": "Some of these results are doubtful; see the notes after them.", "values": {"sites": {"Ca1": {"Vzz_1e21_V_per_m2": 0.45, "asymmetry": 0.0, "Vzz_axis": "along c", "isotope": "43Ca", "quadrupole_coupling_size_MHz": 0.44, "highest_NQR_line_MHz": 0.094}, "Ca2": {"Vzz_1e21_V_per_m2": -0.19, "asymmetry": 0.0, "Vzz_axis": "along c", "isotope": "43Ca", "quadrupole_coupling_size_MHz": 0.186, "highest_NQR_line_MHz": 0.04}, "Ag1": {"Vzz_1e21_V_per_m2": 15.8, "asymmetry": 0.0}, "Ag2": {"Vzz_1e21_V_per_m2": 16.0, "asymmetry": 0.0}, "Si1": {"Vzz_1e21_V_per_m2": null}, "Si2": {"Vzz_1e21_V_per_m2": 3.98, "asymmetry": 0.0}}}, "structure": {"cell": {"a": 4.495, "c": 10.826}, "sites": [["Ca", "1a", 0, 0, 0], ["Ca", "2g", 0, 0, 0.327], ["Ag", "1d", "1/3", "2/3", 0.5], ["Ag", "2i", "2/3", "1/3", 0.1632], ["Si", "1f", "2/3", "1/3", 0.5], ["Si", "2h", "1/3", "2/3", 0.1248]], "relaxed_in": "r²SCAN", "starting_structure": "a guess, made by putting other elements into another crystal's structure, and relaxing or resizing it with learned potentials"}, "ground_state": {"method": "r²SCAN", "program": "dft", "energy_above_hull_meV_per_atom": 22, "magnetic_order": "none"}, "notes_on_the_results": {"notes": ["In 10²¹ V/m², Vzz comes out as −0.11 (asymmetry 0.00) at Si1. That isn't given as a value, since it changes much with the k-points.", "At Ca2, a coarser mesh of k-points changes the gradient by 10%.", "At Ag1, Ag2 and Si2, a coarser mesh of k-points may change the gradient by up to a quarter, or by 0.04 × 10²¹ V/m² where it is small.", "The remaining notes are on the crystal's structure and ground state.", "Another structure of this formula, one from OQMD in space group Imm2, lies 21 meV per atom below the crystal."]}, "run_times": {"this_property": ["r²SCAN single point with electric field gradients (9 atoms, 2,592 k-points): 15 s on 16 vCPUs (AMD EPYC).", "r²SCAN single point with electric field gradients (9 atoms, 1,176 k-points): 63 s on 4 vCPUs (Intel Xeon).", "Together these used 8.2 vCPU-minutes."]}}